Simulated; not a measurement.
{"formula": "K8OI3Br3", "space_group": "R-3m", "property": "effective masses", "method": {"name": "r²SCAN+rVV10 without spin–orbit coupling or phonons, as the bare bands' conductivity masses, averaged over each edge's carriers at 300 K", "program": "The DFT code and BoltzTraP2 26.3.1", "known_error": "We have no test on bands as narrow as its holes', whose masses depend strongly on the functional, and whose real carriers often hop as small polarons, while in our tests the electrons' masses of 12 semiconductors were 8% off HSE06's."}, "notes": ["A carrier's mass is the harmonic mean over directions.", "The distance to the next band is the least at one k-point, among the states within 0.1 eV of the edge.", "A density-of-states mass gives the effective density of states at 300 K, and can lie under the conductivity mass where a band isn't parabolic.", "Values are capped at 50 mₑ. A heavier mass is only rough, and the interpolation's noise can make it far too light.", "The remaining notes are on the crystal's structure and ground state.", "The gap in r²SCAN+rVV10 is typically 20 to 30% too narrow, by our tests."], "structure": {"cell": {"a": 9.306, "c": 23.74}, "sites": [["K", "6c", 0, 0, 0.2566], ["K", "18h", 0.1353, 0.8647, 0.0628], ["O", "3a", 0, 0, 0], ["I", "9d", 0.5, 0, 0.5], ["Br", "9e", 0.5, 0, 0]], "relaxed_in": "r²SCAN+rVV10", "starting_structure": "a calculated one from the Alexandria database"}, "values": {"electron_mass_mₑ": 0.48, "electron_density_of_states_mass_mₑ": 0.47, "effective_density_of_conduction_states_at_300_K_per_cm3": 8e+18, "conduction_bottom_at": "Γ", "distance_to_the_next_conduction_band_eV": 1.05, "hole_mass_mₑ": "over 50", "hole_masses_by_direction_mₑ": {"in the ab plane": "over 50", "along c": "over 50"}, "hole_density_of_states_mass_mₑ": 23, "effective_density_of_valence_states_at_300_K_per_cm3": 2.9e+21, "valence_top_at": "Γ", "distance_to_the_next_valence_band_eV": 0.0}, "ground_state": {"method": "r²SCAN+rVV10", "program": "dft", "energy_above_hull_meV_per_atom": 40, "magnetic_order": "none"}, "notes_on_the_results": {"notes": ["Holes, whose edge lies at Γ: 170 mₑ in the ab plane and 80 along c, with a harmonic mean of 120. Their density-of-states mass, with all bands and valleys, is 23.5 mₑ. At the edge's own wavevector, the next band lies 0.03 eV lower. Among the states within 0.1 eV of the edge, that vertical distance falls to zero."]}, "run_times": {"this_property": ["r²SCAN+rVV10 single point with band energies, 5 runs (15 atoms, 16 k-points): from 10 s (bands at 16 k-points) to 44 s (bands at 320 k-points) on 16 vCPUs (Intel Xeon), summing to 1.8 min.", "BoltzTraP2, band interpolation and Boltzmann transport (15 atoms, 4 bands, 81 irreducible k-points): 2 s on 4 vCPUs (Intel Xeon).", "Together these used 29 vCPU-minutes."]}}